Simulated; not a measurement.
{"formula": "Ti2Zn3Ga3", "space_group": "Pmmm", "property": "optical response and colour of a metal", "method": {"name": "r²SCAN", "program": "dft", "known_error": "In our tests on 21 metals, its reflectance near 633 nm missed the measured one by 4 percentage points in the median, but by 19 to 28 in copper, TiN and AuAl₂, and in an earlier test by 38 in VN."}, "notes": ["The spectrum is that of independent particles, without local fields or spin–orbit coupling. The free electrons' damping isn't calculated, but taken as 0.1 eV. The transitions between bands are smeared by 0.1 eV, and their lifetimes, which would smooth peaks and dips, are left out.", "A reflectance is a flat surface's at normal incidence, and the colour is that of its mirror reflection in daylight. They and ε are means over polarisations. The film is free-standing and has that mean ε, and the sunlight is AM1.5G. The sphere is far smaller than the wavelength, and a value for a range is a mean over photon energy.", "The lowest plasmon is taken as the first energy at which ε₁ rises through zero with an ε₂ under 2, or under 5 if that zero is sharp. The strongest peak of energy loss can lie far higher. Over 8 eV ε₁ often grazes zero, so the plasmon can be many eV wide, and another zero could have counted. Its energy hasn't been tested against measurement."], "values": {"unscreened_plasma_energy_of_free_electrons_eV": 4.84, "least_unscreened_plasma_energy_over_polarisations_eV": 4.37, "polarisation_of_plasmon_and_onset": "along a", "lowest_plasmon_eV": 15.07, "interband_onset_eV": null, "reflectance_percent": {"450 nm": 50, "550 nm": 52, "633 nm": 50, "650 nm": 50}, "permittivity_at_633_nm": {"ε1": 8.6, "ε2": 21}, "interband_ε2": {"0.5 eV": 16, "0.75 eV": 12, "1 eV": 13, "1.25 eV": 14, "1.5 eV": 18, "2 eV": 20, "3 eV": 13, "5 eV": 17}, "colour_CIELAB": {"L*": 77, "a*": -3, "b*": 2, "C*": 3}, "sunlight_absorbed_by_an_opaque_piece_percent": 48, "daylight_through_a_10_nm_film_percent": 20, "width_of_hyperbolic_range_eV": 0.0, "absorption_of_a_small_sphere_in_water_um2_per_um3": {"400 to 700 nm": 12, "700 to 1350 nm": 5.7}, "mean_interband_ε2_from_800_to_2500_nm": 14}, "structure": {"cell": {"a": 3.844, "b": 3.89, "c": 7.884}, "sites": [["Ti", "2q", 0, 0, 0.2551], ["Zn", "1b", 0.5, 0, 0], ["Zn", "1e", 0, 0.5, 0], ["Zn", "1g", 0, 0.5, 0.5], ["Ga", "1d", 0.5, 0, 0.5], ["Ga", "2t", 0.5, 0.5, 0.2427]], "relaxed_in": "r²SCAN", "starting_structure": "a calculated one from the Alexandria database"}, "ground_state": {"method": "r²SCAN", "program": "dft", "energy_above_hull_meV_per_atom": 0, "magnetic_order": "none"}, "notes_on_the_results": {"notes": ["The free electrons' plasma energy is 4.84 eV (5.1 along a, 5.0 along b and 4.4 along c). The plasmon is given for light polarised along a, where the crystal conducts best. That polarisation's ε₁ first rises through zero at 0.98 eV, but with an ε₂ of 16 that is too damped to count as a plasmon. The lowest zero that is sharp, or has little loss, is the plasmon at 15.07 eV.", "Up to 8 eV, the mean ε₂ of the transitions between bands has local peaks of 22 at 2.2 eV and 21 at 4.3 eV. For light polarised along a, the ε₂ of the transitions between bands is already over 1 at 0.3 eV, the lowest energy that is looked at, so no onset is given. A clear window, in which it stays under 1 just above the plasmon, is looked for only where the plasmon lies under 5 eV.", "Between 0.5 and 5 eV, a small sphere of it in water absorbs with its most prominent peak at 0.98 eV, where its cross-section for each volume is 6.8 μm² per μm³ and ε is −0.79 + 13i for the polarisation that absorbs most. By 5 eV that cross-section has risen further, to 31. The sphere's plasmon needs ε₁ near −3.5 and a small ε₂.", "From 4.25 eV to 4.69 eV, ε₁ is negative for one polarisation and positive for another. But to count as hyperbolic it has to be larger in size than ε₂ in both, and no such range is 0.05 eV wide. Within that stretch it comes nearest at 4.52 eV, where ε is 3.1 + 20i along a, −0.62 + 20i along b and −2.8 + 19i along c."]}, "run_times": {"this_property": ["r²SCAN single point with independent-particle optics (8 atoms, 512 k-points, 99 bands, k·p interpolation between the k-points): 1.7 min on 4 vCPUs (AMD EPYC)."]}}